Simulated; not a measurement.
{"formula": "Cu2CdSnSe2S2", "space_group": "Fmm2", "property": "electronic permittivity and Born charges", "method": {"name": "HSE06 perturbation theory, with the ions held, on the structure from r²SCAN", "program": "dft", "known_error": "In our tests of HSE06 on 19 crystals without moments, the electronic permittivity was typically 2% from the measured one, and at worst 35% too low."}, "notes": ["The indices and the reflectance, at normal incidence, hold well below the gap and above the vibrations, and the polarisability is by Clausius and Mossotti's relation. A single permittivity is a mean over directions, and the single index and the reflectance follow from the mean electronic permittivity. The principal indices are listed lowest first, and the birefringence is their spread.", "Tensors have x along a and y in the plane of a and b, and a Born tensor is that of the atom at its site's listed position, with a row for each direction of the field.", "The structure's stability wasn't tested in HSE06.", "The values leave out spin–orbit coupling.", "The remaining notes are on the crystal's structure and ground state.", "r²SCAN puts Cu's and Ag's filled d levels too high, so such a compound's gap is typically 0.6 to 1.1 eV too narrow, and can close."], "caution": "Some of these results are doubtful; see the notes after them.", "structure": {"cell": {"a": 8.08, "b": 8.071, "c": 11.194}, "sites": [["Cu", "8b", 0.25, 0.25, 0], ["Cd", "4a", 0, 0, 0.2282], ["Sn", "4a", 0, 0, 0.7345], ["Se", "8d", 0.2464, 0, 0.8776], ["S", "8c", 0, 0.2393, 0.5976]], "relaxed_in": "r²SCAN", "starting_structure": "a calculated one from the Open Quantum Materials Database"}, "values": {"electronic_permittivity": 7.89, "refractive_index": 2.81, "principal_refractive_indices": [2.732, 2.801, 2.892], "birefringence": 0.16, "reflectance_below_the_gap": 0.226, "electronic_polarisability_Å3_per_formula_unit": 30.4, "electronic_permittivity_tensor": [[7.85, 0, 0], [0, 7.46, 0], [0, 0, 8.36]], "born_charges_e": [{"site": "Cu", "mean": 0.92, "tensor": [[0.86, -0.15, 0], [0.23, 1.0, 0], [0, 0, 0.91]]}, {"site": "Cd", "mean": 2.35, "tensor": [[2.5, 0, 0], [0, 2.55, 0], [0, 0, 2.0]]}, {"site": "Sn", "mean": 3.04, "tensor": [[2.95, 0, 0], [0, 2.95, 0], [0, 0, 3.21]]}, {"site": "Se", "mean": -1.65, "tensor": [[-2.2, 0, 0.13], [0, -1.1, 0], [-0.06, 0, -1.64]]}, {"site": "S", "mean": -1.97, "tensor": [[-1.39, 0, 0], [0, -2.65, -0.03], [0, 0.18, -1.87]]}]}, "ground_state": {"method": "r²SCAN", "program": "dft", "energy_above_hull_meV_per_atom": 20, "magnetic_order": "none"}, "notes_on_the_results": {"notes": ["Where the gap without exact exchange is narrow or closed, as it is here, HSE06's electronic permittivity can be far off."]}, "run_times": {"this_property": ["HSE06 single point (8 atoms, 4×4×4 k-mesh): 23 s on 16 vCPUs (AMD EPYC).", "HSE06 DFPT permittivity and Born charges with their ground state (8 atoms, 4×4×4 k-mesh, 8×8×8 non-uniform k-mesh for the field's response in a reduced basis, 3×3×3 k-mesh for the exact exchange in that response): 17 min on 32 vCPUs (AMD EPYC).", "Together these used 9.4 vCPU-hours."]}}